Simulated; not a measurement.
{"formula": "NiCu14Si", "space_group": "Amm2", "property": "Bader charges", "method": {"name": "r²SCAN, with Bader's analysis of the density", "program": "our DFT code", "known_error": "In our tests on over 100 crystals, our DFT code's and VASP's mean charges of an element differed by 0.01 e in the median, and by about 0.3 e at most, in perchlorates, where our DFT code's match a calculation with all the electrons."}, "notes": ["A Bader charge is not an oxidation state: in a salt it's usually smaller, and in an alloy it also counts how the atoms share the space.", "Our own script averages the atoms' charges, and gives any maximum of the density on a bond between two like atoms of a non-metal or metalloid to those atoms.", "Electrons between the atoms, as in an electride, count as an atom's unless the density has a maximum there."], "values": {"mean_charges_e": {"Ni": -0.11, "Cu": 0.0, "Si": 0.12}, "mean_basin_volumes_Å3": {"Ni": 11.4, "Cu": 11.3, "Si": 12.8}}, "structure": {"cell": {"a": 8.279, "b": 4.996, "c": 8.8}, "sites": [["Ni", "2a", 0, 0, 0], ["Cu", "2b", 0.5, 0, 0.1736], ["Cu", "2b", 0.5, 0, 0.6722], ["Cu", "4c", 0.2481, 0, 0.3383], ["Cu", "4c", 0.2529, 0, 0.8379], ["Cu", "4d", 0, 0.2499, 0.7518], ["Cu", "4e", 0.5, 0.2487, 0.4236], ["Cu", "8f", 0.248, 0.2496, 0.0872], ["Si", "2a", 0, 0, 0.5022]], "relaxed_in": "r²SCAN", "starting_structure": "a calculated one from the Alexandria database"}, "ground_state": {"method": "r²SCAN", "program": "our DFT code", "energy_above_hull_meV_per_atom": 31, "magnetic_order": "none"}, "run_times": {"this_property": ["Our DFT code, r²SCAN single point with Bader charges (16 atoms, 1,200 k-points): 85 s on 16 vCPUs (Intel Xeon)."]}}